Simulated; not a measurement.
{"formula": "Ba2NiWO6", "space_group": "Fm-3m", "property": "electronic permittivity and Born charges", "method": {"name": "HSE06 perturbation theory, with the ions held, on the structure from r²SCAN+U (U = 2.4 eV on Ni and 3 eV on W), in its magnetic order and averaged over that order's domains", "program": "dft", "known_error": "In our tests of HSE06 on 15 magnetic insulators, beside four in which it gave no value or didn't finish, the electronic permittivity was typically 6% from the measured one, and no crystal's mean error was much over 10%, except in two compounds of Eu, whose values were 20 and 51% too high."}, "notes": ["The indices and the reflectance, at normal incidence, hold well below the gap and above the vibrations, and the polarisability is by Clausius and Mossotti's relation.", "Tensors have x along a and y in the plane of a and b, and a Born tensor is that of the atom at its site's listed position, with a row for each direction of the field.", "The structure's stability wasn't tested in HSE06.", "The values leave out spin–orbit coupling.", "The remaining notes are on the crystal's structure and ground state.", "In our tests on oxides of divalent Mn or Ni, the gap in r²SCAN with a U was mostly too narrow, by up to 1.8 eV.", "r²SCAN+U can choose the wrong magnetic order, or give one to a crystal that really has none."], "structure": {"cell": {"a": 8.087}, "sites": [["Ba", "8c", 0.25, 0.25, 0.25], ["Ni", "4a", 0, 0, 0], ["W", "4b", 0.5, 0.5, 0.5], ["O", "24e", 0.2615, 0, 0]], "relaxed_in": "r²SCAN+U (U = 2.4 eV on Ni and 3 eV on W)", "starting_structure": "a measured one from the Crystallography Open Database"}, "values": {"electronic_permittivity": 4.52, "refractive_index": 2.13, "principal_refractive_indices": [2.126, 2.126, 2.126], "birefringence": 0.0, "reflectance_below_the_gap": 0.13, "electronic_polarisability_Å3_per_formula_unit": 17.0, "electronic_permittivity_tensor": [[4.52, 0, 0], [0, 4.52, 0], [0, 0, 4.52]], "born_charges_e": [{"site": "Ba", "mean": 2.82}, {"site": "Ni", "mean": 2.75}, {"site": "W", "mean": 7.26}, {"site": "O", "mean": -2.61, "tensor": [[-4.2, 0, 0], [0, -1.81, 0], [0, 0, -1.81]]}]}, "ground_state": {"method": "r²SCAN+U", "program": "dft", "energy_above_hull_meV_per_atom": 0, "magnetic_order": "antiferromagnetic"}, "run_times": {"this_property": ["HSE06 single point (20 atoms, 16 k-points, spin-polarised): 58 s on 16 vCPUs (AMD EPYC).", "HSE06 DFPT permittivity and Born charges with their ground state, 2 runs (20 atoms, spin-polarised): 8.0 min (16 k-points) and 11 min (32 k-points) on 16 vCPUs (AMD EPYC).", "Together these used 5.2 vCPU-hours."]}}